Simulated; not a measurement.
{"formula": "Ni2CuAuN", "space_group": "P4/mmm", "property": "relaxed structure and formation energy", "method": {"name": "r²SCAN", "program": "dft", "known_error": "On compounds other than oxides and halides in our tests, it missed measured formation enthalpies by 0.06 eV per atom and volumes by 1.6% on average. Its competing phases and elements may have used any of our builds. Put on one zero, their energies agreed within 0.13 meV per atom in nine of ten, but about one magnetic run in fifty ended in another state."}, "notes": ["A learned potential took the relaxation's first steps, and DFT finished it. No distortion of lower symmetry was looked for, except any that an order of spins or orbitals brings, so the crystal may be unstable against one.", "The values with spin–orbit coupling rest on a further run, with no atom moved. All the others leave it out.", "The hull is built from a list of measured and predicted phases of these elements, in the same method. Most of those were relaxed by a learned potential and then loosely by DFT, which in a few left the potential's cell as it was.", "In our tests the cohesive energies of 22 transition metals missed by 0.4 eV per atom on average, and a compound carries its elements' errors in proportion.", "The states at the Fermi level are averaged over about 0.1 eV.", "Our list of phases has no other structure of this formula, so none was compared."], "values": {"formation_energy_eV_per_atom": -0.024, "energy_above_hull_meV_per_atom": 18, "cohesive_energy_eV_per_atom": 4.31, "band_gap_eV": 0.0, "states_at_fermi_level_per_eV_per_atom": 0.49, "unenhanced_sommerfeld_coefficient_mJ_per_K2_per_mol_of_atoms": 1.16, "density_g_per_cm3": 11.61, "volume_Å3_per_atom": 11.21, "magnetic_order": "none", "formation_energy_with_spin_orbit_eV_per_atom": -0.027, "band_gap_with_spin_orbit_eV": 0.0, "states_at_fermi_level_with_spin_orbit_per_eV_per_atom": 0.48, "dimensions_of_bonding": 3, "is_polar": false, "nearest_neighbours_Å": {"Ni–N": 1.89, "Cu–N": 1.97, "Cu–Au": 2.67}, "neighbours": {"Ni": "2 N at 1.89 Å (180° apart), 4 Ni at 2.67 Å, 4 Cu at 2.73 Å and 4 Au at 2.73 Å", "Cu": "2 N at 1.97 Å (180° apart), 4 Au at 2.67 Å and 8 Ni at 2.73 Å", "Au": "4 Cu at 2.67 Å and 8 Ni at 2.73 Å [cuboctahedron]", "N": "4 Ni at 1.89 Å and 2 Cu at 1.97 Å [NNi₄Cu₂ octahedron]"}, "shortest_distances_of_other_pairs_Å": {"Cu–Cu": 3.77, "Au–Au": 3.77}, "lowest_mixture_of_other_formulas": [{"formula": "Ni3AuN", "space_group": "Pm-3m", "share_of_atoms": 0.667, "formation_energy_eV_per_atom": -0.044, "structure_is_by_analogy": true}, {"formula": "Cu3Au", "space_group": "Pm-3m", "share_of_atoms": 0.267, "formation_energy_eV_per_atom": -0.041, "structure_is_from": "the Materials Project"}, {"formula": "N2", "space_group": "Pa-3", "share_of_atoms": 0.067, "formation_energy_eV_per_atom": -0.016, "structure_is_from": "the Materials Project"}], "energy_above_that_mixture_meV_per_atom": 18}, "structure": {"cell": {"a": 3.774, "c": 3.935}, "sites": [["Ni", "2e", 0, 0.5, 0.5], ["Cu", "1a", 0, 0, 0], ["Au", "1c", 0.5, 0.5, 0], ["N", "1b", 0, 0, 0.5]], "relaxed_in": "r²SCAN", "before_relaxation": {"source": "a calculated one from the Alexandria database", "space_group": "P4/mmm", "cell": {"a": 3.803, "c": 3.984}, "sites": [["Ni", "2e", 0, 0.5, 0.5], ["Cu", "1a", 0, 0, 0], ["Au", "1c", 0.5, 0.5, 0], ["N", "1b", 0, 0, 0.5]]}}, "notes_on_the_results": {"notes": ["The formation energy is relative to ferromagnetic fcc Ni, fcc Cu, fcc Au and N₂ molecules.", "No lower state came from starting with parallel or opposed spins."]}, "run_times": {"relaxation_and_ground_state": ["The learned potential PET-OMat, first guess at the structure, which DFT may not use (5 atoms): 11 s on 4 vCPUs (AMD EPYC).", "r²SCAN single point, 12 runs: from 7 s (5 atoms, 588 k-points, light settings) to 30 s (10 atoms, 300 k-points, spin-polarised, light settings) on 4 vCPUs (Intel Xeon), summing to 3.0 min.", "r²SCAN relaxation (5 atoms, 686 k-points, 6 steps): 20 s on 4 vCPUs (Intel Xeon).", "r²SCAN single point with band energies (5 atoms, 768 k-points, bands at 322 k-points): 20 s on 4 vCPUs (Intel Xeon).", "r²SCAN single point with density of states (5 atoms, 384 k-points, 3,072-point k-mesh for the density of states): 16 s on 4 vCPUs (Intel Xeon).", "r²SCAN+SOC single point with density of states (5 atoms, 384 k-points, 3,072-point k-mesh for the density of states): 9 s on 16 vCPUs (AMD EPYC).", "Together these used 19 vCPU-minutes."]}}